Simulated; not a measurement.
{"formula": "Cs3Bi2Br9", "space_group": "P-3m1", "property": "relaxed structure and ground state", "method": {"name": "PBEsol", "program": "dft", "in_general": "The crystal is relaxed with density functional theory in a plane-wave PAW code, using PBEsol, a GGA functional, with spin. DFT starts from a learned potential's guess (PET-MAD or PET-OMat) where that lies near the starting structure, and from the starting structure too where the guess goes far. A few collinear magnetic orders are tried wherever a moment survives, and the relaxation keeps the starting symmetry unless such an order lowers it. All this is at 0 K, for perfectly ordered crystals, without zero-point energy, spin–orbit coupling, a Hubbard U or long-range dispersion forces.", "caveats": ["Spin–orbit coupling, which is left out, may narrow this gap. In our tests on 266 insulators with bismuth, pooled over methods from PBE and r²SCAN to hybrids and G₀W₀, it took 0.45 eV off the gap in the median, and up to 1.7."]}, "values": {"volume_Å3_per_atom": 38.04, "density_g_per_cm3": 4.79, "formation_energy_eV_per_atom": -1.247, "band_gap_eV": 2.39, "least_direct_gap_eV": 2.41, "magnetic_order": "none"}, "structure": {"cell": {"a": 7.916, "c": 9.814}, "sites": [["Cs", "1a", 0, 0, 0], ["Cs", "2d", "1/3", "2/3", 0.34], ["Bi", "2d", "1/3", "2/3", 0.8097], ["Br", "3e", 0.5, 0, 0], ["Br", "6i", 0.1651, 0.8349, 0.6606]], "relaxed_in": "PBEsol", "starting_structure": "a measured one from the Crystallography Open Database", "before_relaxation": {"space_group": "P-3m1", "cell": {"a": 7.972, "c": 9.867}, "sites": [["Cs", "1a", 0, 0, 0], ["Cs", "2d", "1/3", "2/3", 0.3331], ["Bi", "2d", "1/3", "2/3", 0.8082], ["Br", "3e", 0.5, 0, 0], ["Br", "6i", 0.1676, 0.8324, 0.6606]]}}, "measured": ["Measured at an unlisted temperature: a = 7.972 Å and c = 9.867 Å (Lazarini, Acta Crystallographica B 33, 2961, 1977; COD 2106376). The relaxed volume is 1.9% smaller. In the measured cell, the relaxed fractional coordinates put every atom within 0.07 Å of its measured place."], "notes_on_the_results": {"notes": ["Relaxed Cs₃Bi₂Br₉: space group P-3m1, 14 atoms in the primitive cell, 38.04 Å³ per atom, 4.79 g/cm³", "Neighbours: Cs1 has 12 Br (6 at 3.96 and 6 at 4.03 Å) [CsBr₁₂ cuboctahedron]. Cs2 has 12 Br (3 at 3.90, 6 at 3.96 and 3 at 4.04 Å) [CsBr₁₂ cuboctahedron]. Bi has 6 Br (3 at 2.73 and 3 at 2.95 Å) [BiBr₆ octahedron, angles 84 to 94°]. Br1 has 2 Bi at 2.95 Å (180° apart) and 4 Cs (2 at 3.96 and 2 at 4.04 Å). Br2 has 1 Bi at 2.73 Å and 4 Cs (1 at 3.90, 2 at 3.96 and 1 at 4.03 Å).", "Formation energy: −1.247 eV per atom, from bcc Cs (space group Im-3m), rhombohedral Bi (space group R-3m) and solid Br₂ (space group Cmce).", "Magnetism: no moments survive from a start with parallel spins.", "Band gap (PBEsol): 2.39 eV, indirect, from a point near k = (0.09, 0.09, 0) to Γ. At their nearest, the two edges' k-points lie 0.15 Å⁻¹ apart. The least direct gap is 2.41 eV, at Γ. Spin–orbit coupling, which is left out, may narrow this gap. In our tests on 266 insulators with bismuth, pooled over methods from PBE and r²SCAN to hybrids and G₀W₀, it took 0.45 eV off the gap in the median, and up to 1.7. Here k is in the reciprocal axes of the conventional cell."]}, "run_times": {"this_calculation": ["PBEsol single point (14 atoms, 18 k-points, spin-polarised): 13 s on 4 vCPUs (AMD EPYC).", "PBEsol relaxation (14 atoms, 18 k-points, 8 steps): 13 s on 4 vCPUs (AMD EPYC).", "PBEsol relaxation (14 atoms, 100 k-points, 2 steps): 6 s on 16 vCPUs (Intel Xeon).", "PBEsol single point with band energies, 2 runs (14 atoms, 18 k-points): 9 s (bands at 15 k-points) and 15 s (bands at 45 k-points) on 4 vCPUs (AMD EPYC).", "Together these used 4.9 vCPU-minutes."]}}